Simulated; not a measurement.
{"formula": "C16H14O4S2", "space_group": "P-1", "property": "refractive index and optical absorption", "method": {"name": "r²SCAN+rVV10 by independent particles, moved to HSE06's gap, without excitons, local fields, phonons or spin–orbit coupling", "program": "dft", "known_error": "In our tests on three crystals of molecules or rare-gas atoms the refractive index was 6 to 9% too high, partly because their relaxed cells are denser than the measured ones."}, "notes": ["Local fields, which are strong in a molecule or a molecular ion, would lower the index most along its bonds, and can halve the birefringence, though they hardly changed a carbonate's.", "The onsets rest on HSE06's gap, which is too narrow in such crystals, and leave out excitons, which lower a real edge and so take back much of that error, or reverse it. In our two tests, that gap lay 0.3 and 0.4 eV above the measured edge of absorption.", "Coordinates of k are in the reciprocal axes of the conventional cell.", "The remaining notes are on the crystal's structure and ground state.", "In a crystal of molecules, the gap in r²SCAN+rVV10 was typically 35 to 45% narrower than by G₀W₀ in our tests."], "caution": "The crystal's structure or ground state is in some doubt; see the notes after the results.", "structure": {"cell": {"a": 5.995, "b": 7.199, "c": 17.572, "alpha": 83.83, "beta": 85.39, "gamma": 74.91}, "sites": [["C", "2i", -0.007, 0.0398, 0.3972], ["C", "2i", 0.0314, 0.7612, 0.6166], ["C", "2i", 0.1194, 0.3339, 0.4191], ["C", "2i", 0.0876, 0.6586, 0.1908], ["C", "2i", 0.1464, 0.0483, 0.6372], ["C", "2i", 0.1988, 0.6524, 0.6658], ["C", "2i", 0.2202, 0.2632, 0.0738], ["C", "2i", 0.2921, 0.3117, -0.0008], ["C", "2i", 0.3153, 0.9373, 0.6853], ["C", "2i", 0.3116, 0.8334, 0.9705], ["C", "2i", 0.3417, 0.7387, 0.7002], ["C", "2i", 0.3818, 0.884, 0.8959], ["C", "2i", 0.3836, 0.1638, 0.1262], ["C", "2i", 0.42, 0.2846, 0.5032], ["C", "2i", 0.4021, 0.6776, 0.1033], ["C", "2i", 0.4728, 0.7358, 0.0236], ["H", "2i", 0.0959, 0.3273, 0.8138], ["H", "2i", 0.0376, 0.3008, 0.0918], ["H", "2i", 0.1214, 0.2033, 0.6266], ["H", "2i", 0.1213, 0.953, 0.4351], ["H", "2i", 0.1295, 0.8692, 0.988], ["H", "2i", 0.167, 0.3852, 0.9577], ["H", "2i", 0.1158, 0.7502, 0.2328], ["H", "2i", 0.1772, 0.5092, 0.2071], ["H", "2i", 0.2158, 0.4985, 0.6777], ["H", "2i", 0.2553, 0.961, 0.8552], ["H", "2i", 0.3185, 0.3968, 0.5379], ["H", "2i", 0.4685, 0.6521, 0.7388], ["H", "2i", 0.5343, 0.3437, 0.4618], ["H", "2i", 0.4819, 0.8367, 0.4609], ["O", "2i", 0.1112, 0.5054, 0.4097], ["O", "2i", 0.1711, 0.7204, 0.1157], ["O", "2i", 0.269, 0.2068, 0.464], ["O", "2i", 0.4639, 0.4021, 0.8478], ["S", "2i", 0.2668, 0.1127, 0.2194], ["S", "2i", 0.4746, 0.0755, 0.7246]], "relaxed_in": "r²SCAN+rVV10", "starting_structure": "a measured one from the Crystallography Open Database"}, "values": {"refractive_index_at_long_wavelengths": 1.84, "electronic_permittivity": 3.39, "refractive_index_at_589_nm": 1.91, "refractive_index_at_589_nm_by_polarisation": {"at 44° from b": 1.75, "at 41° from a": 1.9, "at 35° from c": 2.07}, "birefringence_at_long_wavelengths": 0.275, "birefringence_at_589_nm": 0.32, "abbe_number": 16, "onset_of_direct_absorption_at_1_per_μm_eV": 3.87, "onset_above_band_gap_eV": 0.09, "onset_of_direct_absorption_at_10_per_μm_eV": 4.01, "direct_absorption_at_589_nm_per_μm": 0, "efficiency_of_an_ideal_solar_cell_0.5_μm_thick_by_direct_absorption_percent": 0.1}, "ground_state": {"method": "r²SCAN+rVV10", "program": "dft", "energy_above_hull_meV_per_atom": 192, "magnetic_order": "none"}, "notes_on_the_results": {"notes": ["Every transition is moved up by 0.74 eV, which makes the least direct gap 3.87 eV, as in HSE06. The band gap in HSE06 is 3.78 eV, and without phonons nothing is absorbed between the two.", "The transition across r²SCAN+rVV10's least direct gap, at the zone-boundary point k = (0, 0.5, 0.5), is forbidden or nearly so: its Kane energy 2|p|²/m is under 0.01 eV. The first transition at that point whose mean Kane energy is 1 eV or more lies 0.41 eV higher.", "Some polarisation reaches 1 per μm at 3.87 eV, and at 4.22 eV all of them do, a spread of 0.35 eV. The first polarisation lies at 37° from c and the last at 44° from b, 88° apart.", "Up to 11 eV, the mean ε₂, smoothed by 0.1 eV, has 5 peaks, of which the lowest in energy and the most prominent are 6.5 at 4.3 eV, 2.6 at 5.3 eV, 3.4 at 6.1 eV and 2.4 at 8.7 eV.", "The remaining notes are on the crystal's structure and ground state.", "The crystal's relaxation moved far from the starting structure.", "Its volume ends 6% smaller and its cell's b ends 6% shorter than in the measured structure from which it began. The calculation leaves out thermal and zero-point expansion."]}, "run_times": {"this_property": ["HSE06 single point with band energies (72 atoms, 12 k-points, bands at 7 k-points): 36 s on 32 vCPUs (AMD EPYC).", "r²SCAN+rVV10 single point with independent-particle optics (72 atoms, 30 k-points, 289 bands, k·p interpolation between the k-points): 65 s on 16 vCPUs (Intel Xeon).", "r²SCAN+rVV10 single point with independent-particle optics (72 atoms, 30 k-points, 1 k-point for the optics, 101 empty bands): 42 s on 16 vCPUs (AMD EPYC).", "Together these used 48 vCPU-minutes."]}}